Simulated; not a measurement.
{"formula": "SiSe2", "space_group": "P2_1/c", "property": "point defect", "of": {"defect": "P on Si's site", "site": ["Si", "4e", 0.3649, 0.1951, 0.3578]}, "method": {"name": "HSE06 supercell at one k-point, with the atoms held where r²SCAN+rVV10 left them after a search in PBEsol, and corrected for its size", "program": "VASP 6.6.1, with our DFT code for the band gap and the permittivities, and pydefect 0.10.1 for the correction", "known_error": "Twenty donors' levels were 0.13 eV from measured ones on average, but the eight deeper than 0.1 eV were 0.3 off and the worst 1.2."}, "notes": ["Only the nearest neighbours are listed, so longer bonds may be left out.", "The remaining notes are on the crystal's structure and ground state.", "The gap in r²SCAN+rVV10 is typically 20 to 30% too narrow, by our tests."], "caution": "Some of these results are doubtful; see the notes after them.", "structure": {"cell": {"a": 6.302, "b": 16.984, "c": 6.173, "beta": 100.23}, "sites": [["Si", "4e", 0.1231, 0.0644, 0.1221], ["Si", "4e", 0.3649, 0.1951, 0.3578], ["Se", "4e", 0.0084, 0.0488, 0.7524], ["Se", "4e", -0.0024, 0.6809, 0.2584], ["Se", "4e", 0.4929, 0.1918, 0.7288], ["Se", "4e", 0.4856, 0.0778, 0.2434]], "relaxed_in": "r²SCAN+rVV10", "starting_structure": "a calculated one from the Materials Cloud three-dimensional crystals database, as copied in the data set Massive Atomic Diversity"}, "values": {"host_band_gap_eV": 3.24, "stable_charges": [1, 0, -1], "transition_levels": [{"charges": "+1/0", "above_valence_band_eV": 1.74, "below_conduction_band_eV": 1.5}, {"charges": "0/-1", "above_valence_band_eV": 1.98, "below_conduction_band_eV": 1.26}]}, "ground_state": {"method": "r²SCAN+rVV10", "program": "our DFT code", "energy_above_hull_meV_per_atom": 0, "magnetic_order": "none"}, "notes_on_the_results": {"notes": ["Charges from +1 to −1 were calculated, in a supercell of 72 atoms whose images lie 9.6 Å apart. There, at one mean-value k-point, away from Γ, VASP relaxed ten defect structures with PBEsol, and then, with r²SCAN+rVV10, the best at each charge that the defect held. A relaxation stops, often at its first step in the second functional, once it is predicted to gain under 4 meV more in the first or 8 meV in the second, and that gain is counted. One that runs out of steps may have up to 50 meV left. The size correction (after Kumagai and Oba) uses a static permittivity of 5.0 to 7.2 by axis. Of two sites it is on the one that is lowest at a charge of +1, by 0.01 eV in PBEsol. Its other charges were started only there, and on another site its levels may differ.", "VASP then ran HSE06 on three of the defect's structures and on the perfect cell, with the atoms held. Those are the states that were stable in r²SCAN or might become so, and the hybrid hasn't tested any other charge. The valence-band top is the perfect cell's highest level, moved by r²SCAN's step from its k-point to the true top, and the gap of 3.2 eV is HSE06's by our DFT code.", "As the Fermi level rises through the gap, the defect's charge goes from +1 to 0, then −1. (+1/0) lies 1.74 eV above the valence-band top and 1.50 eV below the conduction-band bottom. (0/−1) lies 1.98 eV above the valence-band top and 1.26 eV below the conduction-band bottom.", "Counting from the valence-band top, the study from r²SCAN+rVV10's energies, in the same gap, has (+1/0) at 1.61 eV; (0/−1) at 1.92 eV.", "At a charge of +1, it has 4 Se at 2.24 Å, where Si had 4 Se at 2.29 Å. At a charge of 0, with one unpaired electron and 83% of the atoms' spin on two Se and one P, it has 4 Se at 2.26 to 2.45 Å, where Si had 4 Se at 2.29 Å, and lies 0.4 Å off the site. At a charge of −1, it has 4 Se at 2.30 to 2.62 Å, where Si had 4 Se at 2.29 Å, and lies 0.6 Å off the site.", "HSE06 often makes so wide a gap too narrow, by a few tenths of an eV or, in the widest, by over 2 eV, so levels may lie further from one edge or both than is given, and one just inside the true gap may be missed."]}, "run_times": {"this_property": ["Our DFT code, r²SCAN single point, 2 runs (24 atoms): 21 s (16 k-points) and 58 s (64 k-points) on 4 vCPUs (Intel Xeon 6975P-C).", "Our DFT code, r²SCAN single point with band energies, 4 runs (24 atoms): from 17 s (30 k-points, bands at 4 k-points) to 80 s (16 k-points, bands at 30 k-points) on 4 vCPUs, summing to 3.1 min.", "Our DFT code, HSE06 single point with band energies (24 atoms, 16 k-points, bands at 2 k-points): 3.0 min on 32 vCPUs (AMD EPYC).", "Our DFT code, r²SCAN DFPT Γ-point phonons, permittivity and Born charges with their ground state (24 atoms, 30 k-points, further k-points of its own for the field's response): 8 s on one H100 GPU.", "pydefect, finite-size charge corrections, 11 runs: 2 to 3 s each on 4 vCPUs (AMD EPYC), summing to 25 s.", "Its runs, timed or not, include those on the perfect crystal, and the semilocal search for the defect's structures."]}}